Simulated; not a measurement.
{"formula": "TlPb2Cl5", "space_group": "P2_1/c", "property": "refractive index and optical absorption", "method": {"name": "r²SCAN+rVV10 by independent particles, moved to HSE06's gap, without excitons, local fields, phonons or spin–orbit coupling", "program": "dft", "known_error": "In our tests on 54 crystals with direct gaps over 1.2 eV, it missed the refractive index measured below the gap by 3% on average, while Abbe numbers were about a quarter too high, and absorption near the edge was often only half the measured."}, "notes": ["If p, d or f levels of Tl and Pb form a band edge, spin–orbit coupling mixes them, which can brighten a weak or forbidden transition, though not one that parity forbids, and can shrink the spread between polarisations.", "The onsets share the error of HSE06's gap. In our tests on ten halides of Tl or Pb, HSE06 without spin–orbit coupling missed the measured gap by 0.3 eV on average, either way.", "In our tests on five halides of Tl or Pb, HSE06's gap with the coupling was 0.4 to 1.0 eV narrower than the measured one.", "The remaining notes are on the crystal's structure and ground state.", "Without spin–orbit coupling, the gap in r²SCAN+rVV10 of a halide of Tl or Pb is typically about 10% too narrow.", "With spin–orbit coupling a gap in r²SCAN+rVV10 is usually too narrow, so it needn't be nearer the real one than the gap without."], "caution": "Some of these results are doubtful; see the notes after them.", "structure": {"cell": {"a": 8.915, "b": 7.851, "c": 12.4, "beta": 90.19}, "sites": [["Tl", "4e", 0.0109, 0.0526, 0.1666], ["Pb", "4e", 0.2464, 0.569, 0.0069], ["Pb", "4e", 0.495, 0.5167, 0.3244], ["Cl", "4e", 0.0422, 0.1777, 0.4167], ["Cl", "4e", 0.2692, 0.6868, 0.7766], ["Cl", "4e", 0.2763, 0.1556, 0.6886], ["Cl", "4e", 0.2787, 0.5389, 0.5011], ["Cl", "4e", 0.4572, 0.167, 0.4041]], "relaxed_in": "r²SCAN+rVV10", "starting_structure": "a calculated one from the Materials Project"}, "values": {"refractive_index_at_long_wavelengths": 2.17, "electronic_permittivity": 4.7, "refractive_index_at_589_nm": 2.25, "refractive_index_at_589_nm_by_polarisation": {"along c": 2.24, "along b": 2.24, "along a": 2.27}, "birefringence_at_long_wavelengths": 0.03, "birefringence_at_589_nm": 0.033, "abbe_number": 20, "onset_of_direct_absorption_at_1_per_μm_eV": 4.35, "onset_above_band_gap_eV": 0.17, "onset_of_direct_absorption_at_10_per_μm_eV": 4.67, "direct_absorption_at_589_nm_per_μm": 0, "efficiency_of_an_ideal_solar_cell_0.5_μm_thick_by_direct_absorption_percent": 0.0}, "ground_state": {"method": "r²SCAN+rVV10", "program": "dft", "energy_above_hull_meV_per_atom": 0, "magnetic_order": "none"}, "notes_on_the_results": {"notes": ["Every transition is moved up by 0.54 eV, which makes the least direct gap 4.18 eV, as in HSE06. That is also its band gap.", "The transition across r²SCAN+rVV10's least direct gap, at Γ, is forbidden or nearly so: its Kane energy 2|p|²/m is under 0.01 eV. The first transition at that point whose mean Kane energy is 1 eV or more lies 0.13 eV higher.", "Some polarisation reaches 1 per μm at 4.30 eV, and at 4.56 eV all of them do, a spread of 0.26 eV. The first polarisation lies at 11° from a and the last at 14° from c, 87° apart.", "Up to 11 eV, the mean ε₂, smoothed by 0.1 eV, has a peak of 11 at 6.1 eV.", "Spin–orbit coupling, which is left out, narrows the least direct gap by 0.50 eV, and may move the onsets by as much.", "The remaining notes are on the crystal's structure and ground state.", "The ground state's band edges weren't searched for again with spin–orbit coupling, so its gap with that may be too wide."]}, "run_times": {"this_property": ["HSE06 single point with band energies (32 atoms, 8 k-points, bands at 4 k-points): 31 s on 32 vCPUs (AMD EPYC).", "r²SCAN+rVV10 single point with independent-particle optics (32 atoms, 24 k-points, 12-point k-mesh for the optics, 307 bands, k·p interpolation between the k-points): 65 s on 16 vCPUs (AMD EPYC).", "r²SCAN+rVV10 single point with independent-particle optics (32 atoms, 24 k-points, 1 k-point for the optics, 76 empty bands): 52 s on 16 vCPUs (AMD EPYC).", "Together these used 48 vCPU-minutes."]}}